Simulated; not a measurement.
{"formula": "LaIrP2", "space_group": "R-3m", "property": "plasma frequency and Fermi velocity", "method": {"name": "r²SCAN", "program": "The DFT code and BoltzTraP2 26.3.1", "known_error": "In our tests on 28 metals, its plasma frequencies missed the measured ones by 13% in the median and were mostly too high, most of all in the magnets Fe and FeSn, at 1.7 and 2.6 times the measured."}, "caution": "Some of these results are doubtful; see the notes after them.", "values": {"plasma_frequency_eV": null, "rms_fermi_velocity_1e5_m_per_s": null, "resistivity_times_mean_free_path_1e-16_ohm_m2": null}, "structure": {"cell": {"a": 3.925, "c": 16.82}, "sites": [["La", "3a", 0, 0, 0], ["Ir", "3b", 0, 0, 0.5], ["P", "6c", 0, 0, 0.2242]], "relaxed_in": "r²SCAN", "starting_structure": "a calculated one from the Alexandria database"}, "ground_state": {"method": "r²SCAN", "program": "dft", "energy_above_hull_meV_per_atom": 78, "magnetic_order": "none"}, "notes_on_the_results": {"notes": ["BoltzTraP2 interpolated the bands from 2128 irreducible k-points. The sums over the Fermi surface are at 300 K, without spin–orbit coupling. The plasma frequency is Drude's, unscreened. All electrons are taken to have one mean free path λ, which isn't calculated. Correlations that make electrons heavier are left out. The figures below failed a check, so they are only a guide, and aren't given as values.", "The plasma frequency is 0.22 eV in the ab plane and 0.15 along c, with a root mean square of 0.20. The root-mean-square velocity is 2.55 × 10⁵ m/s. On their own k-mesh, these sums have 0.004 states per eV and atom at the Fermi level.", "The resistivity times λ is 2900 × 10⁻¹⁶ Ω m² in the ab plane and 4800 along c, with a harmonic mean of 3400. A product of over 999 isn't given as a value, since it is only rough, and the k-mesh's noise can make it far too low.", "With under 0.02 states per eV and atom at the Fermi level the sums are unsure, since the k-meshes may miss or misjudge such small pockets of carriers. The valence and conduction bands overlap by next to nothing, if at all, so the number of carriers depends strongly on the temperature.", "A plasma frequency under 0.2 eV may be mostly the k-mesh's noise.", "The remaining notes are on the crystal's structure and ground state.", "The ground state's bands, in r²SCAN, touch or overlap only slightly, and that functional can close a real gap."]}, "run_times": {"this_property": ["r²SCAN single point with band energies, 5 runs (4 atoms, 700 k-points): from 9 s (bands at 132 k-points) to 12 s (bands at 320 k-points) on 4 vCPUs (AMD EPYC), summing to 52 s.", "r²SCAN single point with band energies, 2 runs (4 atoms, 700 k-points): 6 s (bands at 826 k-points) and 10 s (bands at 2,128 k-points) on 16 vCPUs (AMD EPYC).", "BoltzTraP2, band interpolation and Boltzmann transport, 4 runs (4 atoms, 3 bands): from 3 s (132 irreducible k-points) to 26 s (2,128 irreducible k-points) on 4 vCPUs (AMD EPYC), summing to 37 s.", "Together these used 10 vCPU-minutes."]}}